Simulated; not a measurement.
{"series": "Ru on Sb's site in different crystals", "what_changes": "the host, in order of its band gap", "about": "These values are gathered from the members' own records, and the series may have further members that aren't given here. A pair of members is compared in the methods that have both. The methods disagree on it if two put it in opposite orders, each by more than any stated margin, and it's otherwise too close to tell if one is within that margin. Signs are counted likewise. A percentage is null where the mean size is within the margin. Agreement between methods doesn't show that they're right.", "quantities": [{"quantity": "the acceptor level, at which it turns negative, in eV above the valence-band top", "methods_and_checks": ["Each member is one guest atom in a supercell at one k-point, corrected for the cell's size, and usually by a larger cell in r²SCAN, which in narrow gaps has four. With VASP its structures were searched for in PBEsol and relaxed in r²SCAN, with rVV10 where that is named. The hybrids HSE06 and DD-RSH-CAM, in our DFT code, start mainly from those and from each other's, and r²SCAN's levels are set against HSE06's band edges, so the three aren't independent. Spin–orbit coupling is left out. Where an element has several sites, members may be on different ones. A value that isn't settled is left out, and the members' own records have further doubts. On 104 measured levels r²SCAN was 14% of the gap off on average, which passed our mark. It missed on 3d metals on a site and in Ge. On 105 measured levels HSE06 was 13% of the gap off on average, which passed our mark. It missed on 3d metals on a site, on interstitials and in Ge. On 98 measured levels DD-RSH-CAM was 16% of the gap off on average, which passed our mark. It missed on 3d metals on a site, on interstitials, in Ge, on single acceptors, on interstitial hydrogen and on 3d metals. The tests of the method as it's run here weren't blind: the calculation, and our rules for which values count, were refined after results on those cases had been seen, though nothing was fitted to them. In earlier blind tests against measurement, all three passed our mark on hydrogen and missed it on single donors, and r²SCAN passed it on 3d metals and missed it on single acceptors. A level in the gap is never negative, so the tally of signs says nothing here."], "members": [{"member": "Sb2Te3 (R-3m)", "note": "A hydrogen-like model gives it in each method.", "r²SCAN+rVV10": 0.0, "HSE06": 0.0, "DD-RSH-CAM": 0.0}, {"member": "BiSbTe3 (P2/m)", "note": "A hydrogen-like model gives it in DD-RSH-CAM.", "r²SCAN+rVV10": 0.15, "HSE06": 0.07, "DD-RSH-CAM": 0.0}], "agreement": {"margin": 0.05, "all methods": {"on_each_member's_sign": {"agree": 0, "disagree": 0, "too_close_to_tell": 2}, "on_each_pair's_order": {"agree": 0, "disagree": 0, "too_close_to_tell": 1}}, "HSE06 against r²SCAN+rVV10": {"on_each_member's_sign": {"agree": 1, "disagree": 0, "too_close_to_tell": 1}, "on_each_pair's_order": {"agree": 1, "disagree": 0}, "mean_difference": -0.04, "mean_absolute_difference_as_percent_of_the_mean_size": 53.3, "mean_absolute_difference_in_changes_between_members_as_percent_of_their_mean_size": 53.3}, "DD-RSH-CAM against r²SCAN+rVV10": {"on_each_member's_sign": {"agree": 0, "disagree": 0, "too_close_to_tell": 2}, "on_each_pair's_order": {"agree": 0, "disagree": 0, "too_close_to_tell": 1}, "mean_difference": -0.075, "mean_absolute_difference_as_percent_of_the_mean_size": 100.0, "mean_absolute_difference_in_changes_between_members_as_percent_of_their_mean_size": 100.0}}}, {"quantity": "formation energy from the elements at 0 K, with the Fermi level in mid-gap, in eV", "methods_and_checks": ["The guest comes from its element at 0 K, and any atom that it replaces returns to its own, so no compound limits their chemical potentials. The Fermi level is in the middle of HSE06's gap, and each method has its own lowest charge there. The elements have r²SCAN's structures and magnetic orders in each method, but for weak moments and moves worth under 0.05 eV, and any change that r²SCAN found in a larger supercell is added in each. Unless it's noted otherwise, the r²SCAN and rev-vdW-DF2 values are VASP's, shifted by our DFT code's difference from it on single points in r²SCAN. The HSE06 value comes from the same code and supercells as its levels, with no dispersion forces. The rev-vdW-DF2 value comes from single points in VASP on r²SCAN's structures and spins, at each charge within 0.5 eV of the lowest in r²SCAN. HSE06's and rev-vdW-DF2's formation energies haven't been checked against measurements."], "members": [{"member": "Sb2Te3 (R-3m)", "note": "HSE06's value rests on elemental Ru, and a hybrid is poorly suited to a metal with partly filled d bands.", "r²SCAN+rVV10": 0.36, "HSE06": -0.25, "rev-vdW-DF2": 0.57}, {"member": "BiSbTe3 (P2/m)", "note": "HSE06's value rests on elemental Ru, and a hybrid is poorly suited to a metal with partly filled d bands.", "r²SCAN+rVV10": 0.77, "HSE06": 0.13, "rev-vdW-DF2": 0.97}], "agreement": {"margin": 0.1, "all methods": {"on_each_member's_sign": {"agree": 1, "disagree": 1}, "on_each_pair's_order": {"agree": 1, "disagree": 0}}, "HSE06 against r²SCAN+rVV10": {"on_each_member's_sign": {"agree": 1, "disagree": 1}, "on_each_pair's_order": {"agree": 1, "disagree": 0}, "mean_difference": -0.625, "mean_absolute_difference_as_percent_of_the_mean_size": 110.6, "mean_absolute_difference_in_changes_between_members_as_percent_of_their_mean_size": 7.3}, "rev-vdW-DF2 against r²SCAN+rVV10": {"on_each_member's_sign": {"agree": 2, "disagree": 0}, "on_each_pair's_order": {"agree": 1, "disagree": 0}, "mean_difference": 0.205, "mean_absolute_difference_as_percent_of_the_mean_size": 36.3, "mean_absolute_difference_in_changes_between_members_as_percent_of_their_mean_size": 2.4}}}]}